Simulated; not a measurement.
{"formula": "Sc2GeO5", "space_group": "C2/c", "property": "relaxed structure and formation energy", "method": {"name": "r²SCAN", "program": "dft", "known_error": "On oxides and halides in our tests, it missed measured formation enthalpies by 0.07 eV per atom and volumes by 1% on average. Its competing phases and elements may have used any of our builds. Put on one zero, their energies agreed within 0.13 meV per atom in nine of ten, but about one magnetic run in fifty ended in another state."}, "notes": ["The hull is built from a list of measured and predicted phases of these elements, in the same method. Most of those were relaxed by a learned potential and then loosely by DFT, which in a few left the potential's cell as it was.", "In our tests the cohesive energies of 22 transition metals missed by 0.4 eV per atom on average, and a compound carries its elements' errors in proportion.", "A label such as Sc1 counts that element's sites, in the structure's order.", "A crystal with this formula and space group has been made, but this one began from another, predicted structure, and needn't have the same arrangement of atoms.", "The formation energy is relative to hcp Sc (ferromagnetic in r²SCAN, unlike the real metal; the moments lower that metal by about 40 meV per Sc atom), diamond Ge and O₂ molecules.", "The gap in r²SCAN is typically 20 to 30% too narrow, by our tests."], "caution": "Some of these results are doubtful; see the notes after them.", "values": {"formation_energy_eV_per_atom": -3.074, "energy_above_hull_meV_per_atom": 44, "cohesive_energy_eV_per_atom": 6.34, "band_gap_eV": 5.04, "gap_is_direct": true, "least_direct_gap_eV": 5.04, "density_g_per_cm3": 4.04, "volume_Å3_per_atom": 12.46, "magnetic_order": "none", "dimensions_of_bonding": 3, "is_polar": false, "nearest_neighbours_Å": {"Ge–O": 1.73, "Sc–O": 1.99}, "neighbours": {"Sc1": "6 O at 1.99 to 2.44 Å", "Sc2": "6 O at 2.03 to 2.25 Å", "Ge": "4 O (1 at 1.73, 2 at 1.74 and 1 at 1.75 Å) [GeO₄ tetrahedron, angles 103 to 114°]", "O1": "4 Sc at 1.99 to 2.44 Å", "O2, O3, O4 and O5": "1 Ge at 1.73 to 1.75 Å and 2 Sc at 2.07 to 2.23 Å"}, "shortest_distances_of_other_pairs_Å": {"Sc–Sc": 3.23, "Sc–Ge": 3.27, "Ge–Ge": 3.82}, "lowest_mixture_of_other_formulas": [{"formula": "Sc2Ge2O7", "space_group": "Fd-3m", "share_of_atoms": 0.688, "formation_energy_eV_per_atom": -2.771, "structure_is_from": "the Materials Project"}, {"formula": "Sc2O3", "space_group": "Ia-3", "share_of_atoms": 0.312, "formation_energy_eV_per_atom": -3.857, "structure_is_from": "the Materials Project"}], "energy_above_that_mixture_meV_per_atom": 37}, "structure": {"cell": {"a": 13.959, "b": 6.533, "c": 10.139, "beta": 120.41}, "sites": [["Sc", "8f", 0.0476, 0.2521, -0.0041], ["Sc", "8f", 0.1384, 0.3808, 0.3477], ["Ge", "8f", 0.1824, 0.1022, 0.8117], ["O", "8f", 0.0108, 0.4025, 0.3894], ["O", "8f", 0.0748, 0.0344, 0.6302], ["O", "8f", 0.131, 0.3058, 0.8701], ["O", "8f", 0.1981, 0.3346, 0.1933], ["O", "8f", 0.2028, 0.0902, 0.4412]], "relaxed_in": "r²SCAN", "before_relaxation": {"source": "a calculated one from the Alexandria database", "space_group": "C2/c", "cell": {"a": 14.024, "b": 6.634, "c": 10.233, "beta": 120.02}, "sites": [["Sc", "8f", 0.0502, 0.2444, 0.002], ["Sc", "8f", 0.1391, 0.3821, 0.3494], ["Ge", "8f", 0.1816, 0.1032, 0.8123], ["O", "8f", 0.0098, 0.3958, 0.3877], ["O", "8f", 0.0744, 0.0364, 0.6304], ["O", "8f", 0.1306, 0.3057, 0.8729], ["O", "8f", 0.1993, 0.3327, 0.1953], ["O", "8f", 0.203, 0.0912, 0.4402]]}}, "notes_on_the_results": {"notes": ["A learned potential took the relaxation's first steps, and DFT finished it. Its relaxation looked for no distortion of lower symmetry, except any that an order of spins or orbitals brings. A separate calculation of its harmonic phonons, in the same method, gave an imaginary mode. That may mean that the crystal would distort at 0 K. These values are for the structure as given.", "Through its 6 O, each Sc shares edges with 4 Sc, and corners with 2 Sc (Sc–O–Sc 114 to 139°) and 4 Ge. Through its 4 O, Ge shares corners with 8 Sc.", "The crystal lies 44 meV per atom above another structure of this formula, one from the Materials Project in space group C2/c too but with its atoms arranged differently. That structure has a formation energy of −3.118 eV per atom and 12.7 Å³ per atom, and is listed with 48 atoms in its primitive cell. On its own mesh of k-points, that structure's gap is 4.9 eV in r²SCAN.", "No moments survive from a start with parallel spins.", "The band gap is direct, at Γ. The valence bands are as high at a point near k = (0, 0.2, 0), to within 0.01 eV. Here k is in the reciprocal axes of the conventional cell."]}, "run_times": {"relaxation_and_ground_state": ["The learned potential PET-MAD, first guess at the structure, which DFT may not use (32 atoms): 18 s on 4 vCPUs (AMD EPYC).", "r²SCAN single point, 2 runs (32 atoms): 11 s (30 k-points, spin-polarised) and 15 s (108 k-points) on 16 vCPUs (AMD EPYC).", "r²SCAN relaxation (32 atoms, 30 k-points, 5 steps): 12 s on 16 vCPUs (AMD EPYC).", "r²SCAN single point with band energies, 2 runs (32 atoms, 30 k-points): 11 s (bands at 14 k-points) and 17 s (bands at 65 k-points) on 16 vCPUs (AMD EPYC).", "Together these used 19 vCPU-minutes."]}}